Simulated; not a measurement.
{"formula": "EuTiV2O8", "space_group": "C2", "property": "magnetic ground state among collinear orders", "method": {"name": "r²SCAN", "program": "dft", "known_error": "On compounds whose moments are Eu's in our tests, it told rightly whether a magnet has a net moment or is an antiferromagnet in 40 of 65, gave a net moment to 25 of the 51 antiferromagnets, and gave moments to all 6 that have no magnetic order. Its competing phases and elements may have used any of our builds. Put on one zero, their energies agreed within 0.13 meV per atom in nine of ten, but about one magnetic run in fifty ended in another state."}, "notes": ["The moments are spins alone, and a site's is that within a sphere whose radius is about 0.4 of its atom's shortest bond.", "The polarisation is averaged over about 0.1 eV.", "Eu's filled 4f levels lie too high, and can add states of one spin at the Fermi level, so the polarisation may be far too large.", "r²SCAN puts Eu's filled 4f levels too high, which narrows the gap of a compound of divalent Eu or closes it, and its volume can be 5% too small.", "Without a U, r²SCAN can turn an insulating oxide or halide with moments into a metal.", "r²SCAN can choose the wrong magnetic order in a metal."], "caution": "Some of these results are doubtful; see the notes after them.", "structure": {"cell": {"a": 8.488, "b": 5.64, "c": 7.004, "beta": 91.41}, "sites": [["Eu", "2a", 0, 0, 0], ["Ti", "2b", 0, 0.987, 0.5], ["V", "4c", 0.1337, 0.4876, 0.2774], ["O", "4c", -0.0192, 0.23, 0.7013], ["O", "4c", 0.024, 0.7515, 0.294], ["O", "4c", 0.2123, 0.4772, 0.0633], ["O", "4c", 0.2245, 0.9865, 0.5492]], "relaxed_in": "r²SCAN", "starting_structure": "a calculated one from the Open Quantum Materials Database"}, "values": {"magnetic_order": "ferromagnetic", "kind_of_order_is_decided_in_this_method": false, "net_moment_μB_per_formula_unit": 6.96, "magnetisation_T": 0.48, "site_moments_μB": {"Eu": 6.52, "Ti": 0.1, "V": 0.07}, "spin_polarisation_at_fermi_level_percent": 87, "list_of_orders": [{"order": "parallel spins", "energy_meV_per_magnetic_atom": 0}, {"order": "spins opposed in half of the Eu–Eu pairs at 5.10 Å and none at 7.00 Å", "energy_meV_per_magnetic_atom": 2.6}, {"order": "spins opposed in half of the Eu–Eu pairs at 5.10 Å and all at 7.00 Å", "energy_meV_per_magnetic_atom": 3.3}, {"order": "spins opposed in none of the Eu–Eu pairs at 5.10 Å and all at 7.00 Å", "energy_meV_per_magnetic_atom": 5.1}, {"order": "spins opposed in all of the Eu–Eu pairs at 5.10 Å and none at 7.00 Å", "energy_meV_per_magnetic_atom": 5.9}]}, "ground_state": {"method": "r²SCAN", "program": "dft", "energy_above_hull_meV_per_atom": 23}, "notes_on_the_results": {"notes": ["By their coarse meshes of k-points, the list's energies can be several meV off.", "The crystal's relaxation moved far from the starting structure.", "The magnetic order is undecided, since the lowest states are too close to rank with confidence. One of them has opposed spins and no net moment, and the values are for another.", "This is the lowest state found from 11 collinear starts. The list's distances and energies, per Eu, are from rougher runs with fewer k-points, on the structure relaxed from parallel spins. With the two compared states relaxed and with the full k-points, the best other state lies 3.9 meV per Eu higher. The list leaves out further states, from +6.4 up.", "It isn't a half-metal: the minority spin has a gap of 3.04 eV, but the Fermi level lies 0.09 eV above it."]}}